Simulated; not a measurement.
{"material": "Si₀.₅₃₁₂₅Ge₀.₃₄₃₇₅Sn₀.₁₂₅/Ge on Ge(110)", "family": "junctions of silicon, germanium and tin", "design": {"substrate": "Ge", "face": "110", "first": "Si0.53125Ge0.34375Sn0.125", "second": "Ge"}, "junction": "Si₀.₅₃₁₂₅Ge₀.₃₄₃₇₅Sn₀.₁₂₅/Ge on Ge(110)", "substrate": "Ge", "face": "110", "method": "VASP. Each layer is strained to the substrate's lattice and relaxed in r²SCAN+rVV10. Its band edges are HSE06's, plus the shift that spin–orbit coupling gives the valence edge in r²SCAN. A superlattice of the two, relaxed in r²SCAN, lines them up. An alloy's conduction edge is the centre of its lowest unfolded valley. Its valence edge comes from the centre of its cell's three top levels, split again by the standard three-band formula, with its parents' calculated splitting under this strain and the cell's own strength of spin–orbit coupling.", "check_against_measurements": {"summary": "Against 19 measured junctions on (001), the barrier for holes missed by 0.10 eV on average, which passed narrowly. Most were measured by only one laboratory each, 17 have pure silicon as one side, and only three differ in tin, by up to 10%. The four barriers for electrons all join silicon to alloys with at most 35% germanium, so those in germanium-rich or tin alloys are unchecked, as are junctions of germanium with its tin alloys, the (110) face and the gaps.", "properties": {"barrier for holes": {"bar": "met", "least_change_taken_as_resolved": "0.2 eV"}, "barrier for electrons": {"bar": "missed, with only four measured junctions against the six needed, though those were 0.05 eV off on average", "least_change_taken_as_resolved": "0.2 eV"}}}, "limits": "The atoms are at rest and the interfaces abrupt. Each layer is taken as coherent and uniform, whether or not it could be grown so. This method's gaps are mostly too small, by up to about 0.3 eV in cubic III–V compounds, 0.5 in cubic II–VI ones and 0.9 in ZnO, so it can close a narrow gap that is really open. Against the centre of the top levels in cells of 256 atoms, in r²SCAN without spin–orbit coupling, an alloy's valence edge was mostly within 0.04 eV, but up to 0.12 too low in alloys of very unlike anions, whose highest, partly localised level lay up to 0.18 above it. The small cell also mixes the valleys, so the conduction edge can lie 0.3 eV above the cell's lowest level, and is then uncertain by about 0.1.", "definition": "A barrier is the step in energy that a carrier meets in passing from the first layer into the second, as the mean of the superlattice's two interfaces. For electrons it is the second layer's conduction edge less the first's, and for holes the first layer's valence edge less the second's.", "barriers_eV": {"HSE06": {"electrons": 0.17, "holes": -0.223}, "HSE06 with spin–orbit coupling": {"electrons": 0.17, "holes": -0.24}}, "alignment_as_calculated": "of type II, with electrons in the first layer and holes in the second, whose edges lie 0.55 eV apart, though its smaller barrier is near enough to zero for the method's error to change the type", "first_layer": {"material": "Si0.53125Ge0.34375Sn0.125", "cell": "one special quasirandom structure of 32 atoms", "unstrained_a_by_Vegards_law_A": 5.644, "mean_strain_in_plane_percent": 0.11, "strain_along_growth_axis_percent": -0.16, "mean_tensile_stress_in_plane_GPa": 0.5, "mean_bond_lengths_A": {"Ge–Ge": 2.459, "Ge–Sn": 2.582, "Si–Ge": 2.421, "Si–Si": 2.376, "Si–Sn": 2.543, "Sn–Sn": 2.702}, "band_gap_eV": {"HSE06": 0.865, "HSE06 with spin–orbit coupling": 0.786}, "HSE06_valleys_above_conduction_edge_eV": {"Δ": [0.09, 0.1, 0.0], "X": [0.17, 0.18, 0.05], "L": [0.36, 0.33, 0.36, 0.38], "Γ": [1.1]}, "splitting_of_top_two_valence_bands_from_its_parents_under_this_strain_eV": 0.009, "small_cells_own_highest_level_above_the_valence_edge_eV": 0.049, "structure_before_relaxing": {"cell_A": [[7.99, 0.0, 0.0], [0.0, 11.3, 0.0], [0.0, 0.0, 7.977]], "symbols": ["Ge", "Ge", "Ge", "Si", "Sn", "Ge", "Sn", "Si", "Si", "Ge", "Si", "Ge", "Si", "Ge", "Sn", "Si", "Ge", "Si", "Si", "Ge", "Ge", "Si", "Ge", "Si", "Si", "Si", "Si", "Si", "Si", "Si", "Si", "Sn"], "positions_A": [[0.0, 0.0, 0.997], [0.0, 1.412, 2.991], [1.998, 2.825, 2.991], [1.998, 4.238, 0.997], [0.0, 0.0, 4.985], [0.0, 1.412, 6.98], [1.998, 2.825, 6.98], [1.998, 4.238, 4.985], [0.0, 5.65, 0.997], [0.0, 7.062, 2.991], [1.998, 8.475, 2.991], [1.998, 9.888, 0.997], [0.0, 5.65, 4.985], [0.0, 7.062, 6.98], [1.998, 8.475, 6.98], [1.998, 9.888, 4.985], [3.995, 0.0, 0.997], [3.995, 1.412, 2.991], [5.993, 2.825, 2.991], [5.993, 4.238, 0.997], [3.995, 0.0, 4.985], [3.995, 1.412, 6.98], [5.993, 2.825, 6.98], [5.993, 4.238, 4.985], [3.995, 5.65, 0.997], [3.995, 7.062, 2.991], [5.993, 8.475, 2.991], [5.993, 9.888, 0.997], [3.995, 5.65, 4.985], [3.995, 7.062, 6.98], [5.993, 8.475, 6.98], [5.993, 9.888, 4.985]]}, "structure_after_relaxing": {"cell_A": [[7.99, 0.0, 0.0], [0.0, 11.3, 0.0], [0.0, 0.0, 7.969]], "symbols": ["Ge", "Ge", "Ge", "Si", "Sn", "Ge", "Sn", "Si", "Si", "Ge", "Si", "Ge", "Si", "Ge", "Sn", "Si", "Ge", "Si", "Si", "Ge", "Ge", "Si", "Ge", "Si", "Si", "Si", "Si", "Si", "Si", "Si", "Si", "Sn"], "positions_A": [[-0.072, -0.033, 1.05], [-0.036, 1.574, 2.896], [2.042, 2.919, 2.954], [2.018, 4.388, 1.085], [0.073, 0.034, 4.943], [-0.083, 1.434, 7.081], [2.032, 2.906, 7.004], [2.008, 4.366, 4.892], [0.006, 5.616, 1.035], [0.008, 7.06, 2.976], [2.055, 8.444, 2.99], [2.011, 9.945, 1.109], [-0.038, 5.615, 4.941], [-0.089, 6.929, 6.986], [2.041, 8.441, 6.956], [2.121, 9.875, 4.848], [4.061, 0.018, 1.03], [4.028, 1.495, 2.97], [5.948, 2.878, 3.0], [5.956, 4.268, 1.042], [3.944, 0.096, 4.934], [4.061, 1.363, 6.979], [5.94, 2.863, 6.958], [5.976, 4.247, 4.933], [3.979, 5.664, 1.031], [4.0, 7.036, 2.956], [5.954, 8.344, 2.864], [5.971, 9.798, 1.021], [4.031, 5.663, 4.943], [4.088, 6.909, 7.002], [5.951, 8.326, 7.113], [5.897, 9.72, 4.981]]}}, "second_layer": {"material": "Ge", "cell": "four atoms", "unstrained_a_by_Vegards_law_A": 5.65, "mean_strain_in_plane_percent": 0.0, "strain_along_growth_axis_percent": -0.0, "mean_tensile_stress_in_plane_GPa": -0.1, "mean_bond_lengths_A": {"Ge–Ge": 2.447}, "band_gap_eV": {"HSE06": 0.812, "HSE06 with spin–orbit coupling": 0.716}, "HSE06_valleys_above_conduction_edge_eV": {"L": [-0.0, -0.0, 0.0, 0.0], "Γ": [0.09], "Δ": [0.24, 0.24, 0.24], "X": [0.44, 0.44, 0.44]}, "r2SCAN_splitting_of_top_two_valence_bands_eV": 0.0, "structure_before_relaxing": {"cell_A": [[3.995, 0.0, 0.0], [0.0, 5.65, 0.0], [0.0, 0.0, 3.995]], "symbols": ["Ge", "Ge", "Ge", "Ge"], "positions_A": [[0.0, 0.0, 0.999], [0.0, 1.412, 2.996], [1.998, 2.825, 2.996], [1.998, 4.238, 0.999]]}, "structure_after_relaxing": {"cell_A": [[3.995, 0.0, 0.0], [0.0, 5.65, 0.0], [0.0, 0.0, 3.995]], "symbols": ["Ge", "Ge", "Ge", "Ge"], "positions_A": [[0.0, 0.0, 0.999], [0.0, 1.412, 2.996], [1.998, 2.825, 2.996], [1.998, 4.238, 0.999]]}}, "superlattice_before_relaxing": {"cell_A": [[7.99, 0.0, 0.0], [0.0, 11.3, 0.0], [0.0, 0.0, 31.919]], "symbols": ["Ge", "Ge", "Ge", "Si", "Sn", "Ge", "Sn", "Si", "Si", "Ge", "Si", "Ge", "Si", "Ge", "Sn", "Si", "Ge", "Si", "Si", "Ge", "Ge", "Si", "Ge", "Si", "Si", "Si", "Si", "Si", "Si", "Si", "Si", "Sn", "Ge", "Ge", "Ge", "Si", "Sn", "Ge", "Sn", "Si", "Si", "Ge", "Si", "Ge", "Si", "Ge", "Sn", "Si", "Ge", "Si", "Si", "Ge", "Ge", "Si", "Ge", "Si", "Si", "Si", "Si", "Si", "Si", "Si", "Si", "Sn", "Ge", "Ge", "Ge", "Ge", "Ge", "Ge", "Ge", "Ge", "Ge", "Ge", "Ge", "Ge", "Ge", "Ge", "Ge", "Ge", "Ge", "Ge", "Ge", "Ge", "Ge", "Ge", "Ge", "Ge", "Ge", "Ge", "Ge", "Ge", "Ge", "Ge", "Ge", "Ge", "Ge", "Ge", "Ge", "Ge", "Ge", "Ge", "Ge", "Ge", "Ge", "Ge", "Ge", "Ge", "Ge", "Ge", "Ge", "Ge", "Ge", "Ge", "Ge", "Ge", "Ge", "Ge", "Ge", "Ge", "Ge", "Ge", "Ge", "Ge", "Ge", "Ge", "Ge", "Ge"], "positions_A": [[7.919, 11.267, 1.05], [7.955, 1.574, 2.896], [2.042, 2.919, 2.954], [2.018, 4.388, 1.085], [0.073, 0.034, 4.943], [7.908, 1.434, 7.081], [2.032, 2.906, 7.004], [2.008, 4.366, 4.892], [0.006, 5.616, 1.035], [0.008, 7.06, 2.976], [2.055, 8.444, 2.99], [2.011, 9.945, 1.109], [7.953, 5.615, 4.941], [7.902, 6.929, 6.986], [2.041, 8.441, 6.956], [2.121, 9.875, 4.848], [4.061, 0.018, 1.03], [4.028, 1.495, 2.97], [5.948, 2.878, 3.0], [5.956, 4.268, 1.042], [3.944, 0.096, 4.934], [4.061, 1.363, 6.979], [5.94, 2.863, 6.958], [5.976, 4.247, 4.933], [3.979, 5.664, 1.031], [4.0, 7.036, 2.956], [5.954, 8.344, 2.864], [5.971, 9.798, 1.021], [4.031, 5.663, 4.943], [4.088, 6.909, 7.002], [5.951, 8.326, 7.113], [5.897, 9.72, 4.981], [7.919, 11.267, 9.019], [7.955, 1.574, 10.865], [2.042, 2.919, 10.923], [2.018, 4.388, 9.054], [0.073, 0.034, 12.913], [7.908, 1.434, 15.051], [2.032, 2.906, 14.973], [2.008, 4.366, 12.861], [0.006, 5.616, 9.004], [0.008, 7.06, 10.945], [2.055, 8.444, 10.959], [2.011, 9.945, 9.078], [7.953, 5.615, 12.911], [7.902, 6.929, 14.956], [2.041, 8.441, 14.925], [2.121, 9.875, 12.817], [4.061, 0.018, 9.0], [4.028, 1.495, 10.94], [5.948, 2.878, 10.969], [5.956, 4.268, 9.012], [3.944, 0.096, 12.903], [4.061, 1.363, 14.949], [5.94, 2.863, 14.927], [5.976, 4.247, 12.902], [3.979, 5.664, 9.0], [4.0, 7.036, 10.925], [5.954, 8.344, 10.833], [5.971, 9.798, 8.99], [4.031, 5.663, 12.912], [4.088, 6.909, 14.971], [5.951, 8.326, 15.083], [5.897, 9.72, 12.95], [7.99, 0.0, 16.937], [7.99, 1.412, 18.935], [1.998, 2.825, 18.935], [1.998, 4.238, 16.937], [7.99, 0.0, 20.932], [7.99, 1.412, 22.93], [1.998, 2.825, 22.93], [1.998, 4.238, 20.932], [7.99, 0.0, 24.927], [7.99, 1.412, 26.925], [1.998, 2.825, 26.925], [1.998, 4.238, 24.927], [7.99, 0.0, 28.923], [7.99, 1.412, 30.92], [1.998, 2.825, 30.92], [1.998, 4.238, 28.923], [7.99, 5.65, 16.937], [7.99, 7.062, 18.935], [1.998, 8.475, 18.935], [1.998, 9.888, 16.937], [7.99, 5.65, 20.932], [7.99, 7.062, 22.93], [1.998, 8.475, 22.93], [1.998, 9.888, 20.932], [7.99, 5.65, 24.927], [7.99, 7.062, 26.925], [1.998, 8.475, 26.925], [1.998, 9.888, 24.927], [7.99, 5.65, 28.923], [7.99, 7.062, 30.92], [1.998, 8.475, 30.92], [1.998, 9.888, 28.923], [3.995, 0.0, 16.937], [3.995, 1.412, 18.935], [5.993, 2.825, 18.935], [5.993, 4.238, 16.937], [3.995, 0.0, 20.932], [3.995, 1.412, 22.93], [5.993, 2.825, 22.93], [5.993, 4.238, 20.932], [3.995, 0.0, 24.927], [3.995, 1.412, 26.925], [5.993, 2.825, 26.925], [5.993, 4.238, 24.927], [3.995, 0.0, 28.923], [3.995, 1.412, 30.92], [5.993, 2.825, 30.92], [5.993, 4.238, 28.923], [3.995, 5.65, 16.937], [3.995, 7.062, 18.935], [5.993, 8.475, 18.935], [5.993, 9.888, 16.937], [3.995, 5.65, 20.932], [3.995, 7.062, 22.93], [5.993, 8.475, 22.93], [5.993, 9.888, 20.932], [3.995, 5.65, 24.927], [3.995, 7.062, 26.925], [5.993, 8.475, 26.925], [5.993, 9.888, 24.927], [3.995, 5.65, 28.923], [3.995, 7.062, 30.92], [5.993, 8.475, 30.92], [5.993, 9.888, 28.923]]}, "superlattice_after_relaxing": {"cell_A": [[7.99, 0.0, 0.0], [0.0, 11.3, 0.0], [0.0, 0.0, 31.919]], "symbols": ["Ge", "Ge", "Ge", "Si", "Sn", "Ge", "Sn", "Si", "Si", "Ge", "Si", "Ge", "Si", "Ge", "Sn", "Si", "Ge", "Si", "Si", "Ge", "Ge", "Si", "Ge", "Si", "Si", "Si", "Si", "Si", "Si", "Si", "Si", "Sn", "Ge", "Ge", "Ge", "Si", "Sn", "Ge", "Sn", "Si", "Si", "Ge", "Si", "Ge", "Si", "Ge", "Sn", "Si", "Ge", "Si", "Si", "Ge", "Ge", "Si", "Ge", "Si", "Si", "Si", "Si", "Si", "Si", "Si", "Si", "Sn", "Ge", "Ge", "Ge", "Ge", "Ge", "Ge", "Ge", "Ge", "Ge", "Ge", "Ge", "Ge", "Ge", "Ge", "Ge", "Ge", "Ge", "Ge", "Ge", "Ge", "Ge", "Ge", "Ge", "Ge", "Ge", "Ge", "Ge", "Ge", "Ge", "Ge", "Ge", "Ge", "Ge", "Ge", "Ge", "Ge", "Ge", "Ge", "Ge", "Ge", "Ge", "Ge", "Ge", "Ge", "Ge", "Ge", "Ge", "Ge", "Ge", "Ge", "Ge", "Ge", "Ge", "Ge", "Ge", "Ge", "Ge", "Ge", "Ge", "Ge", "Ge", "Ge", "Ge", "Ge"], "positions_A": [[7.965, 11.28, 1.01], [7.972, 1.592, 2.854], [2.049, 2.939, 2.909], [2.014, 4.306, 0.95], [0.071, 0.026, 4.89], [7.91, 1.418, 7.042], [2.036, 2.891, 6.955], [2.014, 4.375, 4.853], [0.041, 5.63, 1.014], [0.025, 7.041, 2.97], [2.061, 8.421, 2.967], [2.012, 9.879, 1.054], [7.952, 5.607, 4.929], [7.904, 6.926, 6.961], [2.044, 8.438, 6.914], [2.129, 9.877, 4.806], [4.028, 0.007, 1.074], [4.019, 1.505, 2.974], [5.951, 2.889, 2.972], [5.979, 4.311, 1.032], [3.956, 0.091, 4.92], [4.068, 1.351, 6.96], [5.945, 2.85, 6.932], [5.981, 4.235, 4.915], [3.957, 5.655, 1.004], [3.994, 7.007, 2.94], [5.959, 8.32, 2.803], [5.987, 9.878, 1.033], [4.043, 5.657, 4.929], [4.093, 6.906, 6.976], [5.954, 8.323, 7.078], [5.9, 9.697, 4.929], [7.923, 11.257, 8.99], [7.956, 1.557, 10.848], [2.043, 2.905, 10.886], [2.02, 4.372, 9.012], [0.077, 0.019, 12.908], [7.911, 1.445, 15.039], [2.035, 2.906, 14.932], [2.011, 4.362, 12.817], [0.012, 5.606, 8.968], [0.01, 7.05, 10.903], [2.056, 8.434, 10.923], [2.015, 9.933, 9.043], [7.954, 5.599, 12.855], [7.903, 6.927, 14.876], [2.044, 8.425, 14.888], [2.126, 9.864, 12.782], [4.064, 0.007, 8.972], [4.031, 1.485, 10.902], [5.95, 2.865, 10.931], [5.962, 4.259, 8.979], [3.945, 0.086, 12.858], [4.054, 1.36, 14.892], [5.936, 2.848, 14.872], [5.976, 4.237, 12.855], [3.981, 5.652, 8.965], [4.002, 7.029, 10.883], [5.957, 8.335, 10.794], [5.975, 9.791, 8.955], [4.033, 5.651, 12.857], [4.085, 6.889, 14.907], [5.947, 8.287, 15.028], [5.895, 9.71, 12.914], [7.939, -0.019, 16.978], [7.967, 1.392, 18.976], [1.992, 2.797, 18.981], [2.005, 4.315, 17.083], [7.989, 0.008, 20.983], [7.986, 1.43, 22.968], [1.993, 2.839, 22.98], [1.991, 4.224, 20.97], [7.984, 0.01, 24.956], [7.988, 1.427, 26.947], [1.997, 2.84, 26.965], [1.996, 4.253, 24.972], [7.99, 0.018, 28.938], [7.988, 1.408, 30.941], [1.998, 2.838, 30.974], [1.997, 4.244, 28.969], [7.956, 5.631, 16.956], [7.97, 7.081, 18.937], [1.991, 8.495, 18.958], [1.999, 9.951, 16.992], [7.993, 5.658, 20.94], [7.987, 7.064, 22.952], [1.993, 8.479, 22.967], [1.989, 9.885, 20.971], [7.986, 5.662, 24.963], [7.989, 7.074, 26.967], [1.997, 8.489, 26.962], [1.994, 9.898, 24.961], [7.99, 5.668, 28.976], [7.989, 7.063, 30.998], [1.998, 8.489, 30.959], [1.995, 9.9, 28.961], [4.031, 0.009, 16.892], [4.007, 1.398, 18.929], [5.987, 2.817, 18.962], [5.969, 4.194, 16.946], [3.984, 0.004, 20.948], [3.989, 1.425, 22.949], [5.986, 2.842, 22.952], [5.986, 4.253, 20.946], [3.993, 0.012, 24.955], [3.993, 1.422, 26.962], [5.99, 2.84, 26.961], [5.987, 4.249, 24.958], [3.996, 0.013, 28.969], [4.003, 1.419, 30.978], [5.997, 2.844, 30.974], [5.994, 4.249, 28.966], [4.018, 5.657, 16.965], [4.001, 7.093, 18.949], [5.986, 8.5, 18.992], [5.975, 9.797, 16.927], [3.98, 5.656, 20.941], [3.988, 7.063, 22.952], [5.986, 8.477, 22.963], [5.988, 9.908, 20.982], [3.992, 5.664, 24.963], [3.993, 7.072, 26.969], [5.99, 8.486, 26.965], [5.988, 9.892, 24.962], [3.995, 5.665, 28.977], [4.001, 7.078, 30.986], [5.996, 8.511, 30.978], [5.996, 9.898, 28.961]]}, "run_times": ["r²SCAN+rVV10 relaxation of a strained layer in VASP, 2 runs (4 to 32 atoms): 65 to 1,634 s each on 16 vCPUs (Intel Xeon).", "r²SCAN and HSE06 levels of a strained layer in VASP, 2 runs (4 to 32 atoms): 246 to 1,906 s each on 16 vCPUs (AMD EPYC, Intel Xeon).", "r²SCAN levels of a strained layer, without and with spin–orbit coupling, in VASP, 2 runs (4 to 32 atoms): 62 to 445 s each on 16 vCPUs (AMD EPYC, Intel Xeon).", "r²SCAN relaxation of the superlattice in VASP (128 atoms): 2,279 s on 60 vCPUs (AMD EPYC)."]}